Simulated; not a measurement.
{"formula": "Pd3S", "space_group": "Cmcm", "property": "shifts of the vibrations at Γ with pressure", "method": {"name": "harmonic modes at Γ, from force constants by perturbation theory in r²SCAN, in cells with 2% less and more volume, with the shape and atoms relaxed", "program": "The DFT code, with our own scripts for the modes and their slopes", "known_error": "In our only test on a metal, Sb, the slope was nearly twice the measured one, while in 14 insulators without moments, half of 62 measured slopes, all under 10 cm⁻¹ per GPa, were met within 0.4."}, "notes": ["A Grüneisen parameter is −d ln ν/d ln V, and a slope is that times the frequency over the bulk modulus, both at zero pressure and 0 K.", "In our tests, two codes' Grüneisen parameters differed by up to 0.15 for lines above 170 cm⁻¹, and mostly by up to 0.4 for those from 90 to 150, and none under 90 was compared. For a line near 90 cm⁻¹ that pressure softens fast, they were −5.9 and −4.4.", "The k-points can move a metal's low modes far: in our tests a denser mesh raised one by half in one metal, and made a large imaginary one real in another."], "caution": "Some of these results are doubtful; see the notes after them.", "structure": {"cell": {"a": 7.357, "b": 5.353, "c": 6.41}, "sites": [["Pd", "4a", 0, 0, 0], ["Pd", "8g", 0.1942, 0.3451, 0.25], ["S", "4c", 0, 0.6918, 0.25]], "relaxed_in": "r²SCAN", "starting_structure": "a calculated one from the Materials Project"}, "values": {"highest_mode_slope_cm-1_per_GPa": 5.6, "highest_mode_gruneisen_parameter": 1.64, "least_gruneisen_parameter_of_modes_from_50_cm-1": 0.4, "modes": [{"frequency_cm-1": 68, "symmetry": "B2g", "allowed_in": "Raman", "gruneisen_parameter": 3.6, "slope_cm-1_per_GPa": 2.3, "kinetic_energy_and_motion": "Pd 100%"}, {"frequency_cm-1": 74, "symmetry": "B1g", "allowed_in": "Raman", "gruneisen_parameter": 2.2, "slope_cm-1_per_GPa": 1.6, "kinetic_energy_and_motion": "Pd 82%, S 18%"}, {"frequency_cm-1": 74, "symmetry": "Au", "allowed_in": "neither Raman nor infrared", "gruneisen_parameter": 2.5, "slope_cm-1_per_GPa": 1.7, "kinetic_energy_and_motion": "Pd 100%"}, {"frequency_cm-1": 80, "symmetry": "B3g", "allowed_in": "Raman", "gruneisen_parameter": 3.1, "slope_cm-1_per_GPa": 2.4, "kinetic_energy_and_motion": "Pd 100%"}, {"frequency_cm-1": 89, "symmetry": "Ag", "allowed_in": "Raman", "gruneisen_parameter": 2.1, "slope_cm-1_per_GPa": 1.8, "kinetic_energy_and_motion": "Pd 98%"}, {"frequency_cm-1": 122, "symmetry": "B1u", "allowed_in": "infrared", "gruneisen_parameter": 0.4, "slope_cm-1_per_GPa": 0.4, "kinetic_energy_and_motion": "Pd 87%"}, {"frequency_cm-1": 132, "symmetry": "Au", "allowed_in": "neither Raman nor infrared", "gruneisen_parameter": 2.3, "slope_cm-1_per_GPa": 2.8, "kinetic_energy_and_motion": "Pd 100%"}, {"frequency_cm-1": 133, "symmetry": "B3u", "allowed_in": "infrared", "gruneisen_parameter": 0.5, "slope_cm-1_per_GPa": 0.6, "kinetic_energy_and_motion": "Pd 87%"}, {"frequency_cm-1": 140, "symmetry": "B2u", "allowed_in": "infrared", "gruneisen_parameter": 0.9, "slope_cm-1_per_GPa": 1.1, "kinetic_energy_and_motion": "Pd 100%"}, {"frequency_cm-1": 152, "symmetry": "B1u", "allowed_in": "infrared", "gruneisen_parameter": 1.7, "slope_cm-1_per_GPa": 2.5, "kinetic_energy_and_motion": "Pd 94%"}, {"frequency_cm-1": 154, "symmetry": "B2u", "allowed_in": "infrared", "gruneisen_parameter": 1.0, "slope_cm-1_per_GPa": 1.4, "kinetic_energy_and_motion": "Pd 89%"}, {"frequency_cm-1": 157, "symmetry": "Ag", "allowed_in": "Raman", "gruneisen_parameter": 0.9, "slope_cm-1_per_GPa": 1.4, "kinetic_energy_and_motion": "Pd 98%"}, {"frequency_cm-1": 180, "symmetry": "B2u", "allowed_in": "infrared", "gruneisen_parameter": 2.08, "slope_cm-1_per_GPa": 3.5, "kinetic_energy_and_motion": "Pd 99%"}, {"frequency_cm-1": 180, "symmetry": "B1g", "allowed_in": "Raman", "gruneisen_parameter": 0.79, "slope_cm-1_per_GPa": 1.4, "kinetic_energy_and_motion": "Pd 95%"}, {"frequency_cm-1": 193, "symmetry": "B3u", "allowed_in": "infrared", "gruneisen_parameter": 2.03, "slope_cm-1_per_GPa": 3.7, "kinetic_energy_and_motion": "Pd 98%"}, {"frequency_cm-1": 281, "symmetry": "B1g", "allowed_in": "Raman", "gruneisen_parameter": 0.55, "slope_cm-1_per_GPa": 1.5, "kinetic_energy_and_motion": "S 77%, Pd 23%; stretches Pd–S"}, {"frequency_cm-1": 288, "symmetry": "B3u", "allowed_in": "infrared", "gruneisen_parameter": 0.58, "slope_cm-1_per_GPa": 1.6, "kinetic_energy_and_motion": "S 76%, Pd 24%; stretches Pd–S"}, {"frequency_cm-1": 289, "symmetry": "B3g", "allowed_in": "Raman", "gruneisen_parameter": 0.58, "slope_cm-1_per_GPa": 1.6, "kinetic_energy_and_motion": "S 100%; stretches Pd–S"}, {"frequency_cm-1": 297, "symmetry": "B1u", "allowed_in": "infrared", "gruneisen_parameter": 0.44, "slope_cm-1_per_GPa": 1.2, "kinetic_energy_and_motion": "S 71%, Pd 29%; stretches Pd–S"}, {"frequency_cm-1": 335, "symmetry": "B2u", "allowed_in": "infrared", "gruneisen_parameter": 1.46, "slope_cm-1_per_GPa": 4.6, "kinetic_energy_and_motion": "S 79%, Pd 21%; stretches Pd–S"}, {"frequency_cm-1": 358, "symmetry": "Ag", "allowed_in": "Raman", "gruneisen_parameter": 1.64, "slope_cm-1_per_GPa": 5.6, "kinetic_energy_and_motion": "S 95%; stretches Pd–S"}], "bulk_modulus_GPa": 106, "percent_change_of_axes_for_1_percent_of_volume": {"a": 0.0, "b": 0.03, "c": 0.97}}, "ground_state": {"method": "r²SCAN", "program": "dft", "energy_above_hull_meV_per_atom": 0, "magnetic_order": "none"}, "notes_on_the_results": {"notes": ["If it's really a metal, free electrons largely hide the infrared lines.", "A separate calculation of its harmonic spectrum, by frozen waves, found no imaginary mode at its own wavevectors."]}, "run_times": {"this_property": ["r²SCAN relaxation in a fixed cell, 6 runs (8 atoms, 648 k-points): from 11 s (3 steps) to 16 s (4 steps) on 16 vCPUs (AMD EPYC), summing to 79 s.", "r²SCAN DFPT Γ-point phonons with their ground state, 3 runs (8 atoms, 648 k-points): 8.6 to 10 min each on 16 vCPUs (AMD EPYC), summing to 28 min.", "Together these used 7.9 vCPU-hours."]}}